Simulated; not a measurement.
{"formula": "Hf2In3", "space_group": "P4/m", "property": "plasma frequency and Fermi velocity", "method": {"name": "r²SCAN", "program": "The DFT code and BoltzTraP2 26.3.1", "known_error": "In our tests on 28 metals, its plasma frequencies missed the measured ones by 13% in the median and were mostly too high, most of all in the magnets Fe and FeSn, at 1.7 and 2.6 times the measured."}, "notes": ["BoltzTraP2 interpolated the bands from 1000 irreducible k-points. The sums over the Fermi surface are at 300 K, without spin–orbit coupling. The plasma frequency is Drude's, unscreened. All electrons are taken to have one mean free path λ, which isn't calculated. Correlations that make electrons heavier are left out."], "structure": {"cell": {"a": 6.947, "c": 4.483}, "sites": [["Hf", "4j", 0.198, 0.3794, 0], ["In", "1a", 0, 0, 0], ["In", "1d", 0.5, 0.5, 0.5], ["In", "4k", 0.1046, 0.6856, 0.5]], "relaxed_in": "r²SCAN", "starting_structure": "a calculated one, made by putting other elements into a structure from the Materials Project or the Crystallography Open Database and relaxing it with the learned potential PET-OMat"}, "values": {"plasma_frequency_eV": 3.68, "rms_fermi_velocity_1e5_m_per_s": 4.95, "resistivity_times_mean_free_path_1e-16_ohm_m2": 19.3, "lowest_plasma_frequency_eV": 2.98, "highest_plasma_frequency_eV": 3.99, "resistivity_times_mean_free_path_along_best_axis_1e-16_ohm_m2": 17.7, "resistivity_times_mean_free_path_along_worst_axis_1e-16_ohm_m2": 23.3}, "ground_state": {"method": "r²SCAN", "program": "dft", "energy_above_hull_meV_per_atom": 3, "magnetic_order": "none"}, "notes_on_the_results": {"notes": ["The plasma frequency is 3.99 eV in the ab plane and 2.98 along c, with a root mean square of 3.68. On their own k-mesh, these sums have 0.46 states per eV and atom at the Fermi level.", "The resistivity times λ is 17.7 × 10⁻¹⁶ Ω m² in the ab plane and 23.3 along c, with a harmonic mean of 19.3."]}, "run_times": {"this_property": ["r²SCAN single point with band energies (10 atoms, 192 k-points, bands at 56 k-points): 26 s on 4 vCPUs (AMD EPYC).", "r²SCAN single point with band energies, 6 runs (10 atoms, 192 k-points): from 11 s (bands at 143 k-points) to 36 s (bands at 1,000 k-points) on 16 vCPUs (AMD EPYC), summing to 2.0 min.", "BoltzTraP2, band interpolation and Boltzmann transport, 4 runs (10 atoms, 5 bands): from 5 s (357 irreducible k-points) to 10 s (1,000 irreducible k-points) on 4 vCPUs (AMD EPYC), summing to 27 s.", "Together these used 36 vCPU-minutes."]}}